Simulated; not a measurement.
{"formula": "Fe3NiAl4", "space_group": "P4/mmm", "property": "electric field gradients and quadrupole couplings", "method": {"name": "r²SCAN", "program": "our DFT code", "known_error": "In our tests on 74 crystals, none a known magnet or with a U, 83 quadrupole couplings lay typically 10% from the measured ones, but small ones can be far off, and in four salts with nearly degenerate d orbitals Fe's Mössbauer splittings were mostly 1.6 to 3 times too large."}, "notes": ["The gradients are for atoms at rest. Vzz is the tensor's principal value of largest size. A coupling is the size of eQVzz/h, for the isotope's tabulated quadrupole moment Q (Stone, IAEA, INDC(NDS)-0833, 2021). A site's number counts its element's sites in the structure's order.", "The gradient at Ni is less sure than the known error says. In our repeats of gradients over 0.3 × 10²¹ V/m² that passed our other checks, our DFT code's and VASP's sizes differed by over a quarter at 17 of 48 sites of Ni and 12 of 44 of Ir, against 4% of all others.", "The gradients are those of the magnetic state, whose order, uneven filling of the orbitals or slight distortion can give a site a gradient or an asymmetry that the structure's symmetry forbids. Where it makes a site's atoms differ, the largest is given. An NQR line leaves out the hyperfine field of that order, which would split it.", "The remaining notes are on the crystal's structure and ground state.", "r²SCAN puts the magnetic metals Cr, Fe and Co too low in energy beside many of their compounds, so one that has been made can seem unstable, most of all where that element is among its competing phases.", "r²SCAN can give a metal moments that are too large, or that the real one lacks, and can choose the wrong order."], "caution": "Some of these results are doubtful; see the notes after them.", "structure": {"cell": {"a": 2.669, "c": 14.122}, "sites": [["Fe", "1a", 0, 0, 0], ["Fe", "2g", 0, 0, 0.2581], ["Ni", "1b", 0, 0, 0.5], ["Al", "2h", 0.5, 0.5, 0.1291], ["Al", "2h", 0.5, 0.5, 0.387]], "relaxed_in": "r²SCAN", "starting_structure": "a calculated one from the Alexandria database"}, "values": {"sites": {"Fe1": {"Vzz_1e21_V_per_m2": 1.15, "asymmetry": 0.0}, "Fe2": {"Vzz_1e21_V_per_m2": 1.63, "asymmetry": 0.0}, "Ni": {"Vzz_1e21_V_per_m2": 1.88, "asymmetry": 0.0, "isotope": "61Ni", "quadrupole_coupling_size_MHz": 7.38, "highest_NQR_line_MHz": 3.69}, "Al1": {"Vzz_1e21_V_per_m2": -0.82, "asymmetry": 0.0, "Vzz_axis": "along c", "isotope": "27Al", "quadrupole_coupling_size_MHz": 2.92, "highest_NQR_line_MHz": 0.875}, "Al2": {"Vzz_1e21_V_per_m2": -0.25, "asymmetry": 0.0, "Vzz_axis": "along c", "isotope": "27Al", "quadrupole_coupling_size_MHz": 0.899, "highest_NQR_line_MHz": 0.27}}}, "ground_state": {"method": "r²SCAN", "program": "our DFT code", "energy_above_hull_meV_per_atom": 28, "magnetic_order": "ferrimagnetic"}, "notes_on_the_results": {"notes": ["By Löwdin's projections, Al1's p orbital along the axis of Vzz holds 0.96 electrons, and the two across it 0.80 each on average; Al2's p orbital along the axis of Vzz holds 0.90 electrons, and the two across it 0.81 each on average. These counts move charge from anions to cations, so they compare only between sites with like neighbours, and to about 0.03 electron. In our tests an imbalance of under 0.2 electron followed the gradient poorly.", "At Fe1, Fe2 and Ni, a coarser mesh of k-points may change the gradient by up to a quarter, or by 0.04 × 10²¹ V/m² where it is small.", "The remaining notes are on the crystal's structure and ground state.", "The crystal's relaxation moved far from the starting structure.", "Against the structure on which the magnetic orders were first compared, the lowest one's relaxation strains the crystal by up to 8.6%."]}, "run_times": {"this_property": ["Our DFT code, r²SCAN single point with electric field gradients, 2 runs (8 atoms, spin-polarised): 36 s (1,734 k-points) and 52 s (3,872 k-points) on 16 vCPUs (AMD EPYC).", "Our DFT code, r²SCAN single point (8 atoms, 900 k-points, spin-polarised): 55 s on 4 vCPUs (AMD EPYC).", "Together these used 27 vCPU-minutes."]}}